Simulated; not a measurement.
{"property": "binding energies and charge levels of a defect pair", "host": "zinc-blende GaAs", "formula": "GaAs", "space_group": "F-43m", "defect": "N on a site of As next to Te on a site of As", "symbol": "N_As–Te_As", "method": "The defects' values and the gaps are calculated by DFT, and not measured. The main ones are the hybrid HSE06's, with r²SCAN's beside them where those were obtained. The program is the DFT code, a plane-wave PAW code, at 420 eV, with one mean-value k-point in each supercell. In every functional the cell is held at r²SCAN's lattice, and the host's sites and the distances between them are r²SCAN's. At each charge r²SCAN relaxed many starts in the small cell (sites, bonds made or broken, spins and random moves), and the best of those in the main cell. HSE06 then relaxed the best few at the charges that might be stable, with further starts where a carrier might settle on one atom. In the main cell the lowest states' energies add r²SCAN's change from that k-point to a 2×2×2 mesh. Charged cells have Kumagai and Oba's correction (Phys. Rev. B 89, 195205), by our own code, with the static permittivity. Band edges are the perfect crystal's in the same functional, a hybrid's from a coarse mesh plus r²SCAN's change to a fine one, and they aren't shifted to the measured gap. As a check of the size, r²SCAN's lowest structures were relaxed again in the large cell. There is no spin–orbit coupling, dispersion term or vibrational energy. Each run's spin is collinear and fixed. Open shells with no net spin were tried only on dangling bonds in a covalent crystal, or where some moments had turned over by themselves. Holes on separate anions were mostly tried only with parallel spins, so their net spin is undecided.", "known_error": "Against 60 measured levels of pairs, most of them in Si and none a deep one in an oxide, this method's HSE06 missed by 0.09 eV on average and by at most 0.42, so close levels or spins may be in the wrong order, and 14 of the 60 came out metastable or at or beyond a band's edge. Against 18 measured binding energies HSE06 missed by 0.21 eV on average and by at most 0.74, nearly always binding too strongly. Other functionals' values weren't checked against measurements. Levels in wide-gap oxides and nitrides are probably less sure, since they move with the share of exact exchange. The large cell moved about 95% of r²SCAN's levels and bindings by 0.09 eV or less, though it tends to move a layered host's further. Searching 61 defects again, with three times the random moves, found a lower state in HSE06 for 5 of them, by 0.2 to 0.5 eV, and at 7 of 183 stable charges.", "definitions": "The two parts are nearest neighbours of their kinds of site, and an interstitial lies beside its partner or on an atom beside it. A binding energy is the separate parts' energy less the pair's, so it's positive where they attract. At a fixed charge the parts share it in the cheapest way that their counted states allow, which may leave a hole (h⁺) or an electron (e⁻) to the crystal. At a given Fermi level each has its own stable charge, and electrons come and go at that level. A neutral defect is the lowest of its neutral state and its charged ones with their carriers given to the crystal, at the band's edge or self-trapped. Each charge has the lowest sites, shape and spin that were found for it, so a level may join states on unlike sites. Levels are thermodynamic. Stable charges, structures and unlabelled values are HSE06's. A level at or just beyond an edge is of a localised state, and may lie inside the real gap, above all where HSE06's is too narrow. Another functional's values are for the same charges, from its own valence band, and may lie outside its own gap. They're left out where no such state was obtained in it, or its lowest isn't counted. A state isn't counted if a carrier has over 30% of its weight spread on the far half of the atoms, so shallow, hydrogen-like levels are missing, and such a donor or acceptor shows as charged across the gap. Nor is one in which the host breaks down at an extreme charge, by joining its anions with more holes than the parts bring or by further atoms leaving their sites, though most that have a milder charge's shape do count, as do most pairs with v_O at +2. Such states weren't searched in full. A state's energy is its cell's less the perfect cell's, with its electrons exchanged at the valence band's top and no reservoir for its atoms. Its nearest atoms are in Å from its middle. An atom's moment is the spin in its share of the cell, which can be a neighbour's dangling bond's. A small v is a vacancy.", "notes_with_values_in_HSE06_unless_they_name_another_method": ["Some of these results are doubtful; see the notes after them."], "band_gap_eV": {"HSE06": 1.35, "r2SCAN": 0.96}, "binding_energies": {"at_fixed_charge": [{"reaction": "N_As(0) + Te_As(+1) → N_As–Te_As(+1)", "binding_eV": {"HSE06": 0.07, "r2SCAN": 0.07, "r2SCAN_in_the_large_cell": 0.06}}], "by_fermi_level_in_HSE06": [{"fermi_level": "the valence band's top", "reaction": "N_As(0) + Te_As(+1) → N_As–Te_As(+1)", "binding_eV": {"HSE06": 0.07}}, {"fermi_level": "mid-gap", "reaction": "N_As(0) + Te_As(+1) → N_As–Te_As(+1)", "binding_eV": {"HSE06": 0.07}}, {"fermi_level": "the conduction band's bottom", "reaction": "N_As(0) + Te_As(+1) → N_As–Te_As(+1)", "binding_eV": {"HSE06": 0.07}}], "between_neutral_defects_in_HSE06": {"binding_eV": {"HSE06": 0.07}, "with_their_carriers_in_the_crystal": ["N_As–Te_As(+1)", "Te_As(+1)"]}, "further_apart_in_r2SCAN": {"charge": 1, "about": "Some pairings beyond nearest neighbours, on the nearest pair's kinds of site, each relaxed once at its spin, with no search. A negative energy means that it's bound more strongly.", "pairings": [{"sites_apart_Å": 5.67, "energy_above_the_nearest_pair_eV": {"r2SCAN": 0.02}}]}}, "stable_charges_in_HSE06": [1], "charge_transition_levels": [], "levels_at_or_just_beyond_an_edge_in_HSE06": [{"transition": "(+1/-1)", "above_valence_band_eV": {"HSE06": 1.35, "r2SCAN": 1.09, "r2SCAN_in_the_large_cell": 1.09}, "below_conduction_band_in_HSE06_eV": 0.0}], "parts_alone": {"N_As": {"stable_charges_in_HSE06": [0], "charge_transition_levels": []}, "Te_As": {"stable_charges_in_HSE06": [1], "charge_transition_levels": []}}, "states": [{"method": "HSE06, with r²SCAN's change to the finer mesh in its energy", "charge": 1, "stable_for_fermi_levels_eV": [0.0, 1.35], "net_spin_μB": 0, "structure": "One N lies on a 4-fold site of As, with 4 Ga at 2.02 to 2.08 Å. One Te lies on a 4-fold site of As, with 4 Ga at 2.67 to 2.74 Å. Those two atoms are 3.96 Å apart.", "energy_eV": {"HSE06": 2347.414}, "of_which_Kumagai_Oba_correction_eV": 0.07, "nearest_atoms": ["N 1.40 -1.40 0.00", "Te -1.40 1.40 0.00", "Ga 0.31 -0.31 1.29", "Ga 0.19 -2.58 -1.19", "Ga 2.58 -0.19 -1.20", "Ga 2.61 -2.61 1.19", "Ga 0.07 2.99 -1.56", "Ga -2.99 -0.07 -1.56", "Ga -2.99 2.99 1.53"]}, {"method": "HSE06, with r²SCAN's change to the finer mesh in its energy", "charge": 0, "stable_for_fermi_levels_eV": null, "net_spin_μB": 1, "structure": "One Te lies on a 4-fold site of As, with 4 Ga at 2.67 to 2.77 Å. One N lies on a 4-fold site of As, with 4 Ga at 2.02 to 2.06 Å. Those two atoms are 4.00 Å apart. No atom near it has a moment of 0.1 μB.", "energy_eV": {"HSE06": 2348.835}, "of_which_Kumagai_Oba_correction_eV": 0}, {"method": "HSE06, with r²SCAN's change to the finer mesh in its energy", "charge": -1, "stable_for_fermi_levels_eV": null, "net_spin_μB": 0, "structure": "One Ga lies between the sites, with 1 N at 1.90 Å, 1 Ga at 2.48 Å and 2 As at 2.65 Å. One Te lies on a 4-fold site of As, with 3 Ga at 2.62 to 2.63 Å. One N lies 0.77 Å from a 4-fold site of As, with 3 Ga at 1.88 to 1.90 Å. A 4-fold site of Ga is empty, 1.39 Å from the Ga, 2.29 Å from the Te and 2.52 Å from the N.", "energy_eV": {"HSE06": 2350.117}, "of_which_Kumagai_Oba_correction_eV": 0.107}], "search": {"charges_tried": [-3, -2, -1, 0, 1, 2, 3], "r2SCAN_relaxations_in_the_small_cell": 332, "r2SCAN_relaxations_in_the_main_cell": 15, "HSE06_relaxations": 6}, "host_crystal": {"lattice": "relaxed in r²SCAN", "primitive_cell_Å": ["2.8335 -2.8335 0.0000", "-2.8335 0.0000 -2.8333", "2.8335 2.8335 0.0000"], "atoms_Å": ["Ga 0.0000 0.0000 0.0000", "As 1.4167 -1.4167 -1.4167"], "static_permittivity_in_r2SCAN_xx_yy_zz": [13.6, 13.6, 13.6], "supercells": {"small": {"atoms": 64, "nearest_image_Å": 11.3}, "main": {"atoms": 216, "nearest_image_Å": 17.0, "matrix": [[3, 6, 3], [3, 0, 3], [3, 0, -3]], "k_point": [0.23, -0.23, -0.25]}, "large": {"atoms": 440, "nearest_image_Å": 23.7}}}, "notes_on_the_results": {"notes_with_values_in_HSE06_unless_they_name_another_method": ["N_As–Te_As(-1) has more of the host's atoms off their sites than at +1, so its further carriers may be held by the rearranged host as much as by the defect."]}, "run_times": ["search of many r²SCAN relaxations, four at a time, in the small cell, 10 runs (64 atoms): 1,151 to 2,251 s each on 16 vCPUs (AMD EPYC).", "r²SCAN relaxation, in the main cell: 72 s on 32 vCPUs (AMD EPYC).", "r²SCAN relaxation, in the main cell, 16 runs: 7 to 19 s each on one H100.", "HSE06 band edges, in the primitive cell (2 atoms): 15 s on 32 vCPUs (AMD EPYC).", "r²SCAN band edges, in the primitive cell, 2 runs (2 atoms): 6 to 25 s each on 32 vCPUs (AMD EPYC).", "HSE06 relaxation, in the main cell, 7 runs: 16 to 67 s each on one H100.", "r²SCAN single point, in the main cell on 2×2×2 k-points: 273 s on 32 vCPUs (AMD EPYC).", "r²SCAN single point, in the main cell on 2×2×2 k-points, 11 runs: 11 to 22 s each on one H100.", "r²SCAN single point, in the main cell, 3 runs: 5 to 8 s each on one H100.", "r²SCAN relaxation, in the large cell, 3 runs: 14 to 20 s each on one H100."]}